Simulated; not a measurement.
{"formula": "La6C2O2N", "space_group": "C2/m", "property": "magnetic ground state among collinear orders", "method": {"name": "r²SCAN", "program": "dft", "known_error": "On metals with no moment on V to Ni or in an f shell in our tests, it told rightly whether a magnet has a net moment or is an antiferromagnet in 4 of 7, gave moments to 7 of 18 that have no magnetic order, and made weak magnets' moments several times too large. Its competing phases and elements may have used any of our builds. Put on one zero, their energies agreed within 0.13 meV per atom in nine of ten, but about one magnetic run in fifty ended in another state."}, "notes": ["The moments are spins alone, and a site's is that within a sphere whose radius is about 0.4 of its atom's shortest bond.", "A label such as La1 counts that element's sites, in the structure's order.", "The polarisation is averaged over about 0.1 eV.", "r²SCAN can give a metal moments that are too large, or that the real one lacks, and can choose the wrong order."], "caution": "Some of these results are doubtful; see the notes after them.", "structure": {"cell": {"a": 6.582, "b": 11.312, "c": 6.517, "beta": 110.29}, "sites": [["La", "4i", 0.2327, 0, 0.7677], ["La", "8j", 0.2422, 0.1734, 0.2458], ["C", "4g", 0, 0.3282, 0], ["O", "4h", 0, 0.1681, 0.5], ["N", "2a", 0, 0, 0]], "relaxed_in": "r²SCAN", "starting_structure": "a calculated one from the Alexandria database"}, "values": {"magnetic_order": "ferromagnetic", "kind_of_order_is_decided_in_this_method": false, "net_moment_μB_per_formula_unit": 1.1, "magnetisation_T": 0.056, "site_moments_μB": {"La1": 0.03, "La2": 0.03}, "spin_polarisation_at_fermi_level_percent": 6, "list_of_orders": [{"order": "parallel spins", "energy_meV_per_magnetic_atom": 0}, {"order": "no moments", "energy_meV_per_magnetic_atom": 27}]}, "ground_state": {"method": "r²SCAN", "program": "dft", "energy_above_hull_meV_per_atom": 36}, "notes_on_the_results": {"notes": ["By their coarse meshes of k-points, the list's energies can be several meV off.", "The magnetic order is undecided, since a rougher run with opposed spins, which are slight within the atomic spheres, ended near or below parallel spins and wasn't followed up. The values are for the lowest of the other states. The pairs that O or N bridges at over 140° are La–N–La at 5.00 Å (180°) and 5.36 Å (180°); and La–O–La at 5.29 Å (175°) and 5.34 Å (177°).", "No state is clearly lower than this one, of those found from seven collinear starts. The list's distances and energies, per La, are from rougher runs with fewer k-points, on the structure relaxed from parallel spins. With the two compared states relaxed and with the full k-points, the best other state lies 26 meV per La higher. Most of the moment lies outside the spheres of the atoms that count as magnetic, so these energies aren't couplings between those atoms' spins. One rougher run, whose opposed spins are slight within the atomic spheres, ended 0.6 meV per La below parallel spins, and isn't counted among the other states. So parallel spins may lead by less or not at all."]}}